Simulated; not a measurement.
{"material": "amorphous B₀.₇Sc₀.₃O₀.₉₁N₀.₃₉ on GaN", "family": "amorphous insulators on GaN and silicon carbide", "design": {"channel": "GaN", "host": "B", "guest": "Sc", "share": 0.3, "nitrogen": 0.3}, "what": "one periodic stack of amorphous B₀.₇Sc₀.₃O₀.₉₁N₀.₃₉ and GaN(0001), with two interfaces", "formula": "Ga120Sc18B42H18N146O60", "method": "Quenched from the melt with the learned potential PET-MAD, and partly relaxed in r²SCAN with the channel's inner planes held. The barriers use this stack's line-up, HSE06 edges for the channel, and dielectric-dependent PBE0 edges for the vibrating glass. The channel is two mirrored halves, whose backs are capped with hydrogen and face each other across a gap.", "check_against_measurements": {"summary": "Barriers for holes were compared with 18 photoemission values from three groups, mostly of simple oxides on GaN. A change of insulator within one group's values was 0.63 eV off, against 1.03 eV for predicting no change, but among the metal oxides alone it was hardly better than predicting no change. Barriers for electrons failed the same check (1.6 eV off, no better than no change), and oxynitrides, the interface's own dipole and the other properties are unchecked.", "properties": {"barrier for holes": {"bar": "missed, with an error in a change of 0.63 eV, where 0.5 was allowed and predicting no change gives 1.03", "least_change_taken_as_resolved": "0.65 eV"}}, "failed": {"barrier for electrons": "an error in a change of 1.63 eV, against a bar of 0.50 and 1.60 for predicting no change"}}, "known_limit": "Against 12 measured cases on GaN and SiC, ten of this method's conduction edges were within about 0.8 eV, as often high as low. MgO's was about 3 eV too low, and that of an oxide of Al and Ti 1.5 eV too high. So a change in the barrier for electrons between insulators was no better than predicting none.", "caveats": ["By our own rule, a cell is partly crystallised if its cations' strongest Bragg peak is over half a perfect crystal's. Glassy ones have 0.15 to 0.4 of it, and some lie between.", "The hybrid's gaps of these glasses can miss those of real films by about 2 eV either way. Silica's is 9.9 eV against a measured 8.9 (Afanas'ev and Stesmans, 2000), and MgO's barriers on GaN are 2.3 eV for holes and 0.1 for electrons, against a measured 1.2 and 2.8 (Supardan and colleagues, 2019)."], "quench_ps": 13.8, "partly_crystallised": false, "strongest_bragg_peak_of_the_cations": 0.128, "barriers_ev": {"electrons": 2.31, "holes": 0.716}, "r2scan_gap_at_one_k_point_ev": 1.267, "largest_force_left_ev_angstrom": 0.113, "structure_from_learned_potential": {"lattice_angstrom": [[9.567, 5.524, 0.0], [-9.567, 5.524, 0.0], [0.0, 0.0, 50.406]], "sites_fractional": [["Ga", 0.0035, 0.5089, 0.555], ["Ga", 0.1708, 0.8403, 0.5569], ["Ga", 0.9995, 0.9981, 0.5526], ["Ga", 0.1594, 0.3289, 0.5586], ["Ga", 0.3375, 0.6754, 0.557], ["Ga", 0.3362, 0.1643, 0.5547], ["Ga", 0.4994, 0.5029, 0.5578], ["Ga", 0.6789, 0.8463, 0.557], ["Ga", 0.5111, 0.9955, 0.5587], ["Ga", 0.672, 0.3324, 0.5563], ["Ga", 0.8336, 0.6674, 0.5551], ["Ga", 0.839, 0.1758, 0.5565], ["N", 0.171, 0.6744, 0.5437], ["N", 0.3428, 0.9991, 0.5442], ["N", 0.1707, 0.1686, 0.544], ["N", 0.3302, 0.5, 0.5458], ["N", 0.5068, 0.8324, 0.5433], ["N", 0.5046, 0.3367, 0.5457], ["N", 0.6667, 0.6701, 0.5449], ["N", 0.8399, 0.0122, 0.5419], ["N", 0.667, 0.1653, 0.5441], ["N", 0.8319, 0.4981, 0.543], ["N", 0.0031, 0.8296, 0.5424], ["N", 0.0045, 0.3423, 0.5431], ["Ga", 0.1676, 0.668, 0.505], ["Ga", 0.3349, 0.9988, 0.5053], ["Ga", 0.1673, 0.168, 0.5049], ["Ga", 0.3322, 0.4999, 0.5061], ["Ga", 0.5009, 0.8334, 0.5051], ["Ga", 0.5013, 0.3345, 0.5055], ["Ga", 0.6661, 0.6675, 0.5056], ["Ga", 0.8331, 0.0015, 0.5042], ["Ga", 0.6663, 0.1655, 0.5053], ["Ga", 0.8332, 0.4993, 0.5046], ["Ga", 0.0009, 0.8321, 0.5042], ["Ga", 0.0007, 0.3342, 0.5049], ["N", 0.0, 0.5, 0.4924], ["N", 0.1667, 0.8333, 0.4924], ["N", 0.0, 0.0, 0.4924], ["N", 0.1667, 0.3333, 0.4924], ["N", 0.3333, 0.6667, 0.4924], ["N", 0.3333, 0.1667, 0.4924], ["N", 0.5, 0.5, 0.4924], ["N", 0.6667, 0.8333, 0.4924], ["N", 0.5, 0.0, 0.4924], ["N", 0.6667, 0.3333, 0.4924], ["N", 0.8333, 0.6667, 0.4924], ["N", 0.8333, 0.1667, 0.4924], ["Ga", 0.0, 0.5, 0.4536], ["Ga", 0.1667, 0.8333, 0.4536], ["Ga", 0.0, 0.0, 0.4536], ["Ga", 0.1667, 0.3333, 0.4536], ["Ga", 0.3333, 0.6667, 0.4536], ["Ga", 0.3333, 0.1667, 0.4536], ["Ga", 0.5, 0.5, 0.4536], ["Ga", 0.6667, 0.8333, 0.4536], ["Ga", 0.5, 0.0, 0.4536], ["Ga", 0.6667, 0.3333, 0.4536], ["Ga", 0.8333, 0.6667, 0.4536], ["Ga", 0.8333, 0.1667, 0.4536], ["N", 0.1667, 0.6667, 0.4409], ["N", 0.3333, 1.0, 0.4409], ["N", 0.1667, 0.1667, 0.4409], ["N", 0.3333, 0.5, 0.4409], ["N", 0.5, 0.8333, 0.4409], ["N", 0.5, 0.3333, 0.4409], ["N", 0.6667, 0.6667, 0.4409], ["N", 0.8333, 1.0, 0.4409], ["N", 0.6667, 0.1667, 0.4409], ["N", 0.8333, 0.5, 0.4409], ["N", 0.0, 0.8333, 0.4409], ["N", 1.0, 0.3333, 0.4409], ["Ga", 0.1667, 0.6667, 0.4021], ["Ga", 0.3333, 1.0, 0.4021], ["Ga", 0.1667, 0.1667, 0.4021], ["Ga", 0.3333, 0.5, 0.4021], ["Ga", 0.5, 0.8333, 0.4021], ["Ga", 0.5, 0.3333, 0.4021], ["Ga", 0.6667, 0.6667, 0.4021], ["Ga", 0.8333, 1.0, 0.4021], ["Ga", 0.6667, 0.1667, 0.4021], ["Ga", 0.8333, 0.5, 0.4021], ["Ga", 0.0, 0.8333, 0.4021], ["Ga", 1.0, 0.3333, 0.4021], ["N", 0.0, 0.5, 0.3894], ["N", 0.1667, 0.8333, 0.3894], ["N", 0.0, 0.0, 0.3894], ["N", 0.1667, 0.3333, 0.3894], ["N", 0.3333, 0.6667, 0.3894], ["N", 0.3333, 0.1667, 0.3894], ["N", 0.5, 0.5, 0.3894], ["N", 0.6667, 0.8333, 0.3894], ["N", 0.5, 0.0, 0.3894], ["N", 0.6667, 0.3333, 0.3894], ["N", 0.8333, 0.6667, 0.3894], ["N", 0.8333, 0.1667, 0.3894], ["Ga", 0.0, 0.5, 0.3505], ["Ga", 0.1667, 0.8333, 0.3505], ["Ga", 0.0, 0.0, 0.3505], ["Ga", 0.1667, 0.3333, 0.3505], ["Ga", 0.3333, 0.6667, 0.3505], ["Ga", 0.3333, 0.1667, 0.3505], ["Ga", 0.5, 0.5, 0.3505], ["Ga", 0.6667, 0.8333, 0.3505], ["Ga", 0.5, 0.0, 0.3505], ["Ga", 0.6667, 0.3333, 0.3505], ["Ga", 0.8333, 0.6667, 0.3505], ["Ga", 0.8333, 0.1667, 0.3505], ["N", 0.1667, 0.6667, 0.3378], ["N", 0.3333, 1.0, 0.3378], ["N", 0.1667, 0.1667, 0.3378], ["N", 0.3333, 0.5, 0.3378], ["N", 0.5, 0.8333, 0.3378], ["N", 0.5, 0.3333, 0.3378], ["N", 0.6667, 0.6667, 0.3378], ["N", 0.8333, 1.0, 0.3378], ["N", 0.6667, 0.1667, 0.3378], ["N", 0.8333, 0.5, 0.3378], ["N", 0.0, 0.8333, 0.3378], ["N", 1.0, 0.3333, 0.3378], ["H", 0.3333, 1.0, 0.3176], ["H", 0.1667, 0.1667, 0.3176], ["H", 0.3333, 0.5, 0.3176], ["H", 0.5, 0.8333, 0.3176], ["H", 0.6667, 0.6667, 0.3176], ["H", 0.6667, 0.1667, 0.3176], ["H", 0.8333, 0.5, 0.3176], ["H", 0.0, 0.8333, 0.3176], ["H", 1.0, 0.3333, 0.3176], ["Ga", 0.9987, 0.4984, 0.0038], ["Ga", 0.1666, 0.8341, 0.0013], ["Ga", 0.9993, 0.997, 0.9991], ["Ga", 0.1605, 0.328, 0.9998], ["Ga", 0.3312, 0.6568, 0.9988], ["Ga", 0.3316, 0.1637, 0.9988], ["Ga", 0.4967, 0.4969, 0.9992], ["Ga", 0.6697, 0.8352, 0.9984], ["Ga", 0.4982, 0.9961, 0.0069], ["Ga", 0.6636, 0.3316, 0.9983], ["Ga", 0.8329, 0.6652, 0.002], ["Ga", 0.8309, 0.1587, 0.0019], ["N", 0.1695, 0.6672, 0.012], ["N", 0.333, 0.9983, 0.0138], ["N", 0.1649, 0.1621, 0.0125], ["N", 0.3289, 0.4943, 0.0135], ["N", 0.4976, 0.8273, 0.0117], ["N", 0.4993, 0.3301, 0.012], ["N", 0.6653, 0.6668, 0.0116], ["N", 0.8337, 0.9961, 0.0135], ["N", 0.6646, 0.1657, 0.0125], ["N", 0.8282, 0.496, 0.014], ["N", 0.9996, 0.8304, 0.0136], ["N", 0.9925, 0.3293, 0.0142], ["Ga", 0.1681, 0.6674, 0.0516], ["Ga", 0.3319, 0.0006, 0.0526], ["Ga", 0.1663, 0.1661, 0.051], ["Ga", 0.3325, 0.4986, 0.0515], ["Ga", 0.4998, 0.8304, 0.0518], ["Ga", 0.4999, 0.333, 0.0509], ["Ga", 0.666, 0.6664, 0.0511], ["Ga", 0.834, 0.9991, 0.0517], ["Ga", 0.6683, 0.1691, 0.0522], ["Ga", 0.832, 0.4992, 0.0522], ["Ga", 0.9998, 0.8335, 0.0519], ["Ga", 0.9999, 0.3325, 0.0524], ["N", 0.0, 0.5, 0.0642], ["N", 0.1667, 0.8333, 0.0642], ["N", 0.0, 0.0, 0.0642], ["N", 0.1667, 0.3333, 0.0642], ["N", 0.3333, 0.6667, 0.0642], ["N", 0.3333, 0.1667, 0.0642], ["N", 0.5, 0.5, 0.0642], ["N", 0.6667, 0.8333, 0.0642], ["N", 0.5, 0.0, 0.0642], ["N", 0.6667, 0.3333, 0.0642], ["N", 0.8333, 0.6667, 0.0642], ["N", 0.8333, 0.1667, 0.0642], ["Ga", 0.0, 0.5, 0.103], ["Ga", 0.1667, 0.8333, 0.103], ["Ga", 0.0, 0.0, 0.103], ["Ga", 0.1667, 0.3333, 0.103], ["Ga", 0.3333, 0.6667, 0.103], ["Ga", 0.3333, 0.1667, 0.103], ["Ga", 0.5, 0.5, 0.103], ["Ga", 0.6667, 0.8333, 0.103], ["Ga", 0.5, 0.0, 0.103], ["Ga", 0.6667, 0.3333, 0.103], ["Ga", 0.8333, 0.6667, 0.103], ["Ga", 0.8333, 0.1667, 0.103], ["N", 0.1667, 0.6667, 0.1157], ["N", 0.3333, 1.0, 0.1157], ["N", 0.1667, 0.1667, 0.1157], ["N", 0.3333, 0.5, 0.1157], ["N", 0.5, 0.8333, 0.1157], ["N", 0.5, 0.3333, 0.1157], ["N", 0.6667, 0.6667, 0.1157], ["N", 0.8333, 1.0, 0.1157], ["N", 0.6667, 0.1667, 0.1157], ["N", 0.8333, 0.5, 0.1157], ["N", 0.0, 0.8333, 0.1157], ["N", 1.0, 0.3333, 0.1157], ["Ga", 0.1667, 0.6667, 0.1546], ["Ga", 0.3333, 1.0, 0.1546], ["Ga", 0.1667, 0.1667, 0.1546], ["Ga", 0.3333, 0.5, 0.1546], ["Ga", 0.5, 0.8333, 0.1546], ["Ga", 0.5, 0.3333, 0.1546], ["Ga", 0.6667, 0.6667, 0.1546], ["Ga", 0.8333, 1.0, 0.1546], ["Ga", 0.6667, 0.1667, 0.1546], ["Ga", 0.8333, 0.5, 0.1546], ["Ga", 0.0, 0.8333, 0.1546], ["Ga", 1.0, 0.3333, 0.1546], ["N", 0.0, 0.5, 0.1673], ["N", 0.1667, 0.8333, 0.1673], ["N", 0.0, 0.0, 0.1673], ["N", 0.1667, 0.3333, 0.1673], ["N", 0.3333, 0.6667, 0.1673], ["N", 0.3333, 0.1667, 0.1673], ["N", 0.5, 0.5, 0.1673], ["N", 0.6667, 0.8333, 0.1673], ["N", 0.5, 0.0, 0.1673], ["N", 0.6667, 0.3333, 0.1673], ["N", 0.8333, 0.6667, 0.1673], ["N", 0.8333, 0.1667, 0.1673], ["Ga", 0.0, 0.5, 0.2061], ["Ga", 0.1667, 0.8333, 0.2061], ["Ga", 0.0, 0.0, 0.2061], ["Ga", 0.1667, 0.3333, 0.2061], ["Ga", 0.3333, 0.6667, 0.2061], ["Ga", 0.3333, 0.1667, 0.2061], ["Ga", 0.5, 0.5, 0.2061], ["Ga", 0.6667, 0.8333, 0.2061], ["Ga", 0.5, 0.0, 0.2061], ["Ga", 0.6667, 0.3333, 0.2061], ["Ga", 0.8333, 0.6667, 0.2061], ["Ga", 0.8333, 0.1667, 0.2061], ["N", 0.1667, 0.6667, 0.2188], ["N", 0.3333, 1.0, 0.2188], ["N", 0.1667, 0.1667, 0.2188], ["N", 0.3333, 0.5, 0.2188], ["N", 0.5, 0.8333, 0.2188], ["N", 0.5, 0.3333, 0.2188], ["N", 0.6667, 0.6667, 0.2188], ["N", 0.8333, 1.0, 0.2188], ["N", 0.6667, 0.1667, 0.2188], ["N", 0.8333, 0.5, 0.2188], ["N", 0.0, 0.8333, 0.2188], ["N", 1.0, 0.3333, 0.2188], ["H", 0.3333, 1.0, 0.239], ["H", 0.1667, 0.1667, 0.239], ["H", 0.3333, 0.5, 0.239], ["H", 0.5, 0.8333, 0.239], ["H", 0.6667, 0.6667, 0.239], ["H", 0.6667, 0.1667, 0.239], ["H", 0.8333, 0.5, 0.239], ["H", 0.0, 0.8333, 0.239], ["H", 1.0, 0.3333, 0.239], ["O", 0.6402, 0.0224, 0.8675], ["O", 0.4385, 0.5523, 0.6374], ["O", 0.1502, 0.7535, 0.6628], ["O", 0.1925, 0.5622, 0.6397], ["O", 0.204, 0.8759, 0.7122], ["N", 0.6088, 0.8769, 0.6365], ["B", 0.7717, 0.3022, 0.7307], ["B", 0.2576, 0.4531, 0.6883], ["B", 0.7611, 0.6715, 0.8467], ["O", 0.427, 0.8724, 0.8582], ["O", 0.9265, 0.1146, 0.7774], ["O", 0.9017, 0.4979, 0.6723], ["N", 0.323, 0.7014, 0.5943], ["B", 0.177, 0.438, 0.7814], ["N", 0.4477, 0.0637, 0.888], ["Sc", 0.1637, 0.4293, 0.897], ["O", 0.3242, 0.6004, 0.6866], ["B", 0.8489, 0.5048, 0.963], ["O", 0.5606, 0.2589, 0.9229], ["B", 0.7625, 0.9953, 0.9516], ["O", 0.439, 0.8884, 0.6843], ["N", 0.3246, 0.6133, 0.9613], ["B", 0.9851, 0.2631, 0.6934], ["O", 0.3562, 0.8468, 0.6315], ["O", 0.8016, 0.3273, 0.9193], ["B", 0.8969, 0.5915, 0.602], ["N", 0.897, 0.3939, 0.7362], ["O", 0.3144, 0.3973, 0.8724], ["Sc", 0.4072, 0.3119, 0.9385], ["O", 0.4163, 0.5913, 0.8243], ["Sc", 0.4237, 0.2811, 0.6732], ["O", 0.9417, 0.0585, 0.8866], ["N", 0.8407, 0.3425, 0.6344], ["O", 0.1374, 0.4021, 0.8064], ["Sc", 0.27, 0.5022, 0.6102], ["N", 0.9865, 0.8872, 0.726], ["B", 0.8895, 0.2595, 0.6493], ["O", 0.9096, 0.5942, 0.63], ["B", 0.5489, 0.8841, 0.6956], ["O", 0.0559, 0.2765, 0.8627], ["Sc", 0.7085, 0.3192, 0.6816], ["N", 0.1103, 0.3882, 0.6884], ["B", 0.2939, 0.1473, 0.7499], ["Sc", 0.983, 0.0699, 0.7406], ["B", 0.257, 0.7128, 0.7391], ["O", 0.6012, 0.4216, 0.6888], ["B", 0.924, 0.1051, 0.9112], ["O", 0.4575, 0.4877, 0.5947], ["O", 0.8104, 0.6261, 0.5909], ["Sc", 0.2337, 0.9985, 0.8882], ["Sc", 0.2113, 0.4479, 0.8417], ["B", 0.862, 0.9271, 0.6019], ["N", 0.5286, 0.9625, 0.5965], ["Sc", 0.4114, 0.7153, 0.6528], ["N", 0.8644, 0.2315, 0.5929], ["N", 0.1244, 0.3102, 0.5961], ["N", 0.3756, 0.8223, 0.7469], ["B", 0.9664, 0.7373, 0.8819], ["O", 0.788, 0.119, 0.9649], ["Sc", 0.9838, 0.8176, 0.9426], ["B", 0.9878, 0.2433, 0.6067], ["B", 0.5628, 0.9017, 0.8523], ["O", 0.6794, 0.8697, 0.9626], ["N", 0.277, 0.4076, 0.9303], ["B", 0.7962, 0.0646, 0.7783], ["O", 0.1496, 0.5757, 0.9236], ["O", 0.8594, 0.6757, 0.8599], ["B", 0.3999, 0.5571, 0.7521], ["O", 0.8665, 0.2448, 0.6767], ["Sc", 0.5762, 0.836, 0.7511], ["B", 0.6955, 0.3162, 0.9336], ["B", 0.6839, 0.8941, 0.6593], ["N", 0.0277, 0.2473, 0.9188], ["B", 0.0494, 0.16, 0.8718], ["B", 0.1365, 0.3057, 0.9402], ["B", 0.833, 0.8108, 0.7259], ["O", 0.6899, 0.3108, 0.5952], ["N", 0.948, 0.1886, 0.6353], ["N", 0.7189, 0.3707, 0.9611], ["B", 0.5688, 0.7136, 0.8233], ["O", 0.8123, 0.0095, 0.9259], ["O", 0.973, 0.5023, 0.9662], ["B", 0.7993, 0.2943, 0.6061], ["Sc", 0.5108, 0.2051, 0.6192], ["B", 0.0937, 0.8765, 0.7182], ["B", 0.3, 0.2717, 0.8787], ["B", 0.4742, 0.4731, 0.6214], ["B", 0.4029, 0.8386, 0.6058], ["O", 0.7543, 0.6973, 0.7113], ["B", 0.4774, 0.1918, 0.9001], ["O", 0.8568, 0.6341, 0.9645], ["O", 0.1711, 0.1441, 0.87], ["N", 0.3808, 0.2395, 0.8957], ["O", 0.489, 0.3678, 0.6321], ["O", 0.9582, 0.1671, 0.7121], ["B", 0.8855, 0.4809, 0.6456], ["O", 0.6514, 0.2202, 0.7198], ["Sc", 0.117, 0.5843, 0.686], ["N", 0.7257, 0.9, 0.5929], ["O", 0.0872, 0.4096, 0.7612], ["O", 0.9995, 0.5704, 0.5908], ["N", 0.466, 0.4806, 0.963], ["Sc", 0.1501, 0.7001, 0.6232], ["O", 0.3471, 0.3994, 0.6892], ["O", 0.1745, 0.8679, 0.9646], ["B", 0.2372, 0.0005, 0.9518], ["O", 0.9677, 0.9435, 0.5866], ["O", 0.1851, 0.8814, 0.5955], ["Sc", 0.564, 0.5839, 0.6988], ["N", 0.1068, 0.7733, 0.8747], ["O", 0.5979, 0.8032, 0.6817], ["O", 0.5578, 0.1985, 0.6561], ["N", 0.1668, 0.57, 0.8659], ["Sc", 0.3098, 0.9457, 0.6655], ["O", 0.6111, 0.8361, 0.837], ["O", 0.3886, 0.1159, 0.7514], ["O", 0.1971, 0.176, 0.7496], ["O", 0.6648, 0.0072, 0.7776], ["B", 0.8959, 0.0456, 0.6435], ["O", 0.6623, 0.6556, 0.8322], ["Sc", 0.9193, 0.3082, 0.9477], ["B", 0.1417, 0.6731, 0.8694], ["O", 0.342, 0.134, 0.5912], ["O", 0.9007, 0.9476, 0.6284], ["B", 0.231, 0.6006, 0.9429], ["O", 0.5615, 0.7137, 0.7935], ["N", 0.0887, 0.2959, 0.966], ["N", 0.332, 0.5192, 0.7764], ["O", 0.7831, 0.879, 0.742], ["O", 0.2883, 0.0445, 0.6326], ["Sc", 0.4306, 0.0073, 0.7226], ["B", 0.6291, 0.9199, 0.6088], ["B", 0.4282, 0.6008, 0.7968], ["N", 0.493, 0.6205, 0.7344], ["N", 0.3223, 0.1349, 0.962], ["N", 0.1362, 0.603, 0.7303], ["O", 0.9649, 0.9452, 0.9643], ["B", 0.2588, 0.014, 0.606], ["O", 0.6031, 0.9541, 0.718], ["O", 0.1835, 0.9735, 0.9255], ["B", 0.0413, 0.4709, 0.7426], ["B", 0.3638, 0.5052, 0.9521], ["B", 0.5049, 0.9975, 0.8736], ["O", 0.8171, 0.9894, 0.6666], ["O", 0.9199, 0.7588, 0.9042], ["O", 0.3686, 0.1056, 0.6927]]}, "structure_after_r2scan": {"lattice_angstrom": [[9.567, 5.524, 0.0], [-9.567, 5.524, 0.0], [0.0, 0.0, 50.406]], "sites_fractional": [["Ga", 0.0023, 0.5081, 0.5551], ["Ga", 0.17, 0.8394, 0.5571], ["Ga", 0.9988, 0.998, 0.5531], ["Ga", 0.1579, 0.3274, 0.5587], ["Ga", 0.3369, 0.6744, 0.557], ["Ga", 0.3356, 0.1632, 0.5552], ["Ga", 0.4984, 0.5012, 0.558], ["Ga", 0.6774, 0.8448, 0.5571], ["Ga", 0.5096, 0.9941, 0.559], ["Ga", 0.6709, 0.3308, 0.5565], ["Ga", 0.8322, 0.666, 0.555], ["Ga", 0.8382, 0.1744, 0.5565], ["N", 0.1698, 0.6736, 0.5437], ["N", 0.3417, 0.9982, 0.5442], ["N", 0.1704, 0.1675, 0.544], ["N", 0.3297, 0.4987, 0.5457], ["N", 0.5063, 0.8321, 0.5433], ["N", 0.5038, 0.3354, 0.5456], ["N", 0.6654, 0.6687, 0.5448], ["N", 0.8391, 0.0107, 0.5419], ["N", 0.666, 0.164, 0.5441], ["N", 0.8308, 0.497, 0.543], ["N", 0.0021, 0.8295, 0.5427], ["N", 0.0034, 0.3419, 0.543], ["Ga", 0.1674, 0.6681, 0.5052], ["Ga", 0.3349, 0.9987, 0.5055], ["Ga", 0.1673, 0.1678, 0.5052], ["Ga", 0.332, 0.4997, 0.5063], ["Ga", 0.5009, 0.8335, 0.5053], ["Ga", 0.5012, 0.3344, 0.5057], ["Ga", 0.6658, 0.6673, 0.5057], ["Ga", 0.8332, 0.0015, 0.5044], ["Ga", 0.6661, 0.1653, 0.5055], ["Ga", 0.833, 0.4991, 0.5047], ["Ga", 0.0009, 0.8322, 0.5046], ["Ga", 0.0006, 0.3342, 0.505], ["N", 0.0, 0.5, 0.4924], ["N", 0.1667, 0.8333, 0.4924], ["N", 0.0, 0.0, 0.4924], ["N", 0.1667, 0.3333, 0.4924], ["N", 0.3333, 0.6667, 0.4924], ["N", 0.3333, 0.1667, 0.4924], ["N", 0.5, 0.5, 0.4924], ["N", 0.6667, 0.8333, 0.4924], ["N", 0.5, 0.0, 0.4924], ["N", 0.6667, 0.3333, 0.4924], ["N", 0.8333, 0.6667, 0.4924], ["N", 0.8333, 0.1667, 0.4924], ["Ga", 0.0, 0.5, 0.4536], ["Ga", 0.1667, 0.8333, 0.4536], ["Ga", 0.0, 0.0, 0.4536], ["Ga", 0.1667, 0.3333, 0.4536], ["Ga", 0.3333, 0.6667, 0.4536], ["Ga", 0.3333, 0.1667, 0.4536], ["Ga", 0.5, 0.5, 0.4536], ["Ga", 0.6667, 0.8333, 0.4536], ["Ga", 0.5, 0.0, 0.4536], ["Ga", 0.6667, 0.3333, 0.4536], ["Ga", 0.8333, 0.6667, 0.4536], ["Ga", 0.8333, 0.1667, 0.4536], ["N", 0.1667, 0.6667, 0.4409], ["N", 0.3333, 1.0, 0.4409], ["N", 0.1667, 0.1667, 0.4409], ["N", 0.3333, 0.5, 0.4409], ["N", 0.5, 0.8333, 0.4409], ["N", 0.5, 0.3333, 0.4409], ["N", 0.6667, 0.6667, 0.4409], ["N", 0.8333, 1.0, 0.4409], ["N", 0.6667, 0.1667, 0.4409], ["N", 0.8333, 0.5, 0.4409], ["N", 0.0, 0.8333, 0.4409], ["N", 1.0, 0.3333, 0.4409], ["Ga", 0.1667, 0.6667, 0.4021], ["Ga", 0.3333, 1.0, 0.4021], ["Ga", 0.1667, 0.1667, 0.4021], ["Ga", 0.3333, 0.5, 0.4021], ["Ga", 0.5, 0.8333, 0.4021], ["Ga", 0.5, 0.3333, 0.4021], ["Ga", 0.6667, 0.6667, 0.4021], ["Ga", 0.8333, 1.0, 0.4021], ["Ga", 0.6667, 0.1667, 0.4021], ["Ga", 0.8333, 0.5, 0.4021], ["Ga", 0.0, 0.8333, 0.4021], ["Ga", 1.0, 0.3333, 0.4021], ["N", 0.0, 0.5, 0.3894], ["N", 0.1667, 0.8333, 0.3894], ["N", 0.0, 0.0, 0.3894], ["N", 0.1667, 0.3333, 0.3894], ["N", 0.3333, 0.6667, 0.3894], ["N", 0.3333, 0.1667, 0.3894], ["N", 0.5, 0.5, 0.3894], ["N", 0.6667, 0.8333, 0.3894], ["N", 0.5, 0.0, 0.3894], ["N", 0.6667, 0.3333, 0.3894], ["N", 0.8333, 0.6667, 0.3894], ["N", 0.8333, 0.1667, 0.3894], ["Ga", 0.0, 0.5, 0.3505], ["Ga", 0.1667, 0.8333, 0.3505], ["Ga", 0.0, 0.0, 0.3505], ["Ga", 0.1667, 0.3333, 0.3505], ["Ga", 0.3333, 0.6667, 0.3505], ["Ga", 0.3333, 0.1667, 0.3505], ["Ga", 0.5, 0.5, 0.3505], ["Ga", 0.6667, 0.8333, 0.3505], ["Ga", 0.5, 0.0, 0.3505], ["Ga", 0.6667, 0.3333, 0.3505], ["Ga", 0.8333, 0.6667, 0.3505], ["Ga", 0.8333, 0.1667, 0.3505], ["N", 0.1667, 0.6667, 0.3378], ["N", 0.3333, 1.0, 0.3378], ["N", 0.1667, 0.1667, 0.3378], ["N", 0.3333, 0.5, 0.3378], ["N", 0.5, 0.8333, 0.3378], ["N", 0.5, 0.3333, 0.3378], ["N", 0.6667, 0.6667, 0.3378], ["N", 0.8333, 1.0, 0.3378], ["N", 0.6667, 0.1667, 0.3378], ["N", 0.8333, 0.5, 0.3378], ["N", 0.0, 0.8333, 0.3378], ["N", 1.0, 0.3333, 0.3378], ["H", 0.3333, 1.0, 0.3176], ["H", 0.1667, 0.1667, 0.3176], ["H", 0.3333, 0.5, 0.3176], ["H", 0.5, 0.8333, 0.3176], ["H", 0.6667, 0.6667, 0.3176], ["H", 0.6667, 0.1667, 0.3176], ["H", 0.8333, 0.5, 0.3176], ["H", 0.0, 0.8333, 0.3176], ["H", 1.0, 0.3333, 0.3176], ["Ga", 0.9942, 0.4972, 0.0031], ["Ga", 0.1669, 0.8363, 0.0008], ["Ga", 0.999, 0.999, 0.9989], ["Ga", 0.1615, 0.3297, 0.9996], ["Ga", 0.331, 0.6573, 0.9986], ["Ga", 0.3306, 0.1657, 0.9987], ["Ga", 0.4982, 0.5004, 0.9995], ["Ga", 0.6701, 0.8383, 0.9979], ["Ga", 0.4979, 0.9978, 0.0063], ["Ga", 0.6595, 0.3327, 0.9981], ["Ga", 0.8334, 0.6673, 0.0015], ["Ga", 0.8322, 0.1624, 0.0009], ["N", 0.167, 0.6667, 0.0113], ["N", 0.3329, 0.9995, 0.0138], ["N", 0.1645, 0.1632, 0.0126], ["N", 0.3294, 0.4963, 0.0137], ["N", 0.4972, 0.8287, 0.0116], ["N", 0.4975, 0.3317, 0.0124], ["N", 0.6675, 0.6712, 0.0116], ["N", 0.8335, 0.9993, 0.0132], ["N", 0.6647, 0.1679, 0.012], ["N", 0.8256, 0.497, 0.0139], ["N", 0.9999, 0.8318, 0.0134], ["N", 0.9932, 0.331, 0.014], ["Ga", 0.1676, 0.6671, 0.0511], ["Ga", 0.3319, 0.0007, 0.0524], ["Ga", 0.1662, 0.1662, 0.051], ["Ga", 0.3324, 0.4987, 0.0515], ["Ga", 0.4998, 0.8305, 0.0516], ["Ga", 0.4995, 0.3331, 0.0509], ["Ga", 0.6665, 0.6672, 0.0509], ["Ga", 0.834, 0.9996, 0.0514], ["Ga", 0.6684, 0.1693, 0.0518], ["Ga", 0.8315, 0.4994, 0.052], ["Ga", 0.9997, 0.8336, 0.0517], ["Ga", 0.9999, 0.3327, 0.052], ["N", 0.0, 0.5, 0.0642], ["N", 0.1667, 0.8333, 0.0642], ["N", 0.0, 0.0, 0.0642], ["N", 0.1667, 0.3333, 0.0642], ["N", 0.3333, 0.6667, 0.0642], ["N", 0.3333, 0.1667, 0.0642], ["N", 0.5, 0.5, 0.0642], ["N", 0.6667, 0.8333, 0.0642], ["N", 0.5, 0.0, 0.0642], ["N", 0.6667, 0.3333, 0.0642], ["N", 0.8333, 0.6667, 0.0642], ["N", 0.8333, 0.1667, 0.0642], ["Ga", 0.0, 0.5, 0.103], ["Ga", 0.1667, 0.8333, 0.103], ["Ga", 0.0, 0.0, 0.103], ["Ga", 0.1667, 0.3333, 0.103], ["Ga", 0.3333, 0.6667, 0.103], ["Ga", 0.3333, 0.1667, 0.103], ["Ga", 0.5, 0.5, 0.103], ["Ga", 0.6667, 0.8333, 0.103], ["Ga", 0.5, 0.0, 0.103], ["Ga", 0.6667, 0.3333, 0.103], ["Ga", 0.8333, 0.6667, 0.103], ["Ga", 0.8333, 0.1667, 0.103], ["N", 0.1667, 0.6667, 0.1157], ["N", 0.3333, 1.0, 0.1157], ["N", 0.1667, 0.1667, 0.1157], ["N", 0.3333, 0.5, 0.1157], ["N", 0.5, 0.8333, 0.1157], ["N", 0.5, 0.3333, 0.1157], ["N", 0.6667, 0.6667, 0.1157], ["N", 0.8333, 1.0, 0.1157], ["N", 0.6667, 0.1667, 0.1157], ["N", 0.8333, 0.5, 0.1157], ["N", 0.0, 0.8333, 0.1157], ["N", 1.0, 0.3333, 0.1157], ["Ga", 0.1667, 0.6667, 0.1546], ["Ga", 0.3333, 1.0, 0.1546], ["Ga", 0.1667, 0.1667, 0.1546], ["Ga", 0.3333, 0.5, 0.1546], ["Ga", 0.5, 0.8333, 0.1546], ["Ga", 0.5, 0.3333, 0.1546], ["Ga", 0.6667, 0.6667, 0.1546], ["Ga", 0.8333, 1.0, 0.1546], ["Ga", 0.6667, 0.1667, 0.1546], ["Ga", 0.8333, 0.5, 0.1546], ["Ga", 0.0, 0.8333, 0.1546], ["Ga", 1.0, 0.3333, 0.1546], ["N", 0.0, 0.5, 0.1673], ["N", 0.1667, 0.8333, 0.1673], ["N", 0.0, 0.0, 0.1673], ["N", 0.1667, 0.3333, 0.1673], ["N", 0.3333, 0.6667, 0.1673], ["N", 0.3333, 0.1667, 0.1673], ["N", 0.5, 0.5, 0.1673], ["N", 0.6667, 0.8333, 0.1673], ["N", 0.5, 0.0, 0.1673], ["N", 0.6667, 0.3333, 0.1673], ["N", 0.8333, 0.6667, 0.1673], ["N", 0.8333, 0.1667, 0.1673], ["Ga", 0.0, 0.5, 0.2061], ["Ga", 0.1667, 0.8333, 0.2061], ["Ga", 0.0, 0.0, 0.2061], ["Ga", 0.1667, 0.3333, 0.2061], ["Ga", 0.3333, 0.6667, 0.2061], ["Ga", 0.3333, 0.1667, 0.2061], ["Ga", 0.5, 0.5, 0.2061], ["Ga", 0.6667, 0.8333, 0.2061], ["Ga", 0.5, 0.0, 0.2061], ["Ga", 0.6667, 0.3333, 0.2061], ["Ga", 0.8333, 0.6667, 0.2061], ["Ga", 0.8333, 0.1667, 0.2061], ["N", 0.1667, 0.6667, 0.2188], ["N", 0.3333, 1.0, 0.2188], ["N", 0.1667, 0.1667, 0.2188], ["N", 0.3333, 0.5, 0.2188], ["N", 0.5, 0.8333, 0.2188], ["N", 0.5, 0.3333, 0.2188], ["N", 0.6667, 0.6667, 0.2188], ["N", 0.8333, 1.0, 0.2188], ["N", 0.6667, 0.1667, 0.2188], ["N", 0.8333, 0.5, 0.2188], ["N", 0.0, 0.8333, 0.2188], ["N", 1.0, 0.3333, 0.2188], ["H", 0.3333, 1.0, 0.239], ["H", 0.1667, 0.1667, 0.239], ["H", 0.3333, 0.5, 0.239], ["H", 0.5, 0.8333, 0.239], ["H", 0.6667, 0.6667, 0.239], ["H", 0.6667, 0.1667, 0.239], ["H", 0.8333, 0.5, 0.239], ["H", 0.0, 0.8333, 0.239], ["H", 1.0, 0.3333, 0.239], ["O", 0.6316, 0.0259, 0.8628], ["O", 0.4365, 0.5486, 0.6372], ["O", 0.1427, 0.7451, 0.6625], ["O", 0.1901, 0.5579, 0.6392], ["O", 0.1947, 0.8667, 0.711], ["N", 0.6054, 0.8743, 0.6366], ["B", 0.7614, 0.288, 0.7314], ["B", 0.2518, 0.4491, 0.6881], ["B", 0.7562, 0.6654, 0.8469], ["O", 0.4189, 0.8624, 0.8569], ["O", 0.9151, 0.1042, 0.7784], ["O", 0.8941, 0.4917, 0.6721], ["N", 0.322, 0.6982, 0.5942], ["B", 0.1658, 0.4376, 0.7818], ["N", 0.4384, 0.0595, 0.8848], ["Sc", 0.1805, 0.4262, 0.8969], ["O", 0.3157, 0.5964, 0.6865], ["B", 0.8326, 0.4999, 0.9623], ["O", 0.5532, 0.2184, 0.9242], ["B", 0.7677, 0.0038, 0.9512], ["O", 0.4332, 0.8844, 0.6845], ["N", 0.3269, 0.6139, 0.9612], ["B", 0.9796, 0.2587, 0.6934], ["O", 0.3519, 0.8403, 0.6318], ["O", 0.8006, 0.332, 0.9212], ["B", 0.8929, 0.5886, 0.6021], ["N", 0.8877, 0.387, 0.7344], ["O", 0.3261, 0.4025, 0.8723], ["Sc", 0.4398, 0.3233, 0.9394], ["O", 0.4105, 0.582, 0.8241], ["Sc", 0.419, 0.2752, 0.6733], ["O", 0.9545, 0.0534, 0.8869], ["N", 0.8372, 0.337, 0.6342], ["O", 0.1285, 0.4094, 0.8072], ["Sc", 0.2679, 0.4977, 0.6102], ["N", 0.9812, 0.8855, 0.7255], ["B", 0.8842, 0.2535, 0.6494], ["O", 0.9016, 0.5864, 0.6299], ["B", 0.5416, 0.8772, 0.6957], ["O", 0.066, 0.272, 0.8632], ["Sc", 0.7061, 0.3163, 0.6833], ["N", 0.1046, 0.3827, 0.6881], ["B", 0.281, 0.1354, 0.7517], ["Sc", 0.9738, 0.0642, 0.7411], ["B", 0.2473, 0.7067, 0.7394], ["O", 0.595, 0.4149, 0.6898], ["B", 0.9359, 0.1015, 0.9111], ["O", 0.4559, 0.4831, 0.5946], ["O", 0.8096, 0.6273, 0.5908], ["Sc", 0.2277, 0.987, 0.8876], ["Sc", 0.2097, 0.4455, 0.8416], ["B", 0.8601, 0.9262, 0.6024], ["N", 0.5255, 0.9604, 0.5968], ["Sc", 0.4079, 0.7105, 0.6527], ["N", 0.8624, 0.2285, 0.5928], ["N", 0.1214, 0.3068, 0.5961], ["N", 0.3675, 0.8151, 0.7468], ["B", 0.9632, 0.7332, 0.8818], ["O", 0.7965, 0.1301, 0.9639], ["Sc", 0.9859, 0.8228, 0.9423], ["B", 0.9846, 0.2388, 0.6069], ["B", 0.5552, 0.897, 0.8498], ["O", 0.6801, 0.8795, 0.9624], ["N", 0.2907, 0.408, 0.9308], ["B", 0.7847, 0.0519, 0.7796], ["O", 0.129, 0.5414, 0.9264], ["O", 0.8571, 0.6743, 0.8601], ["B", 0.3884, 0.5453, 0.7521], ["O", 0.8612, 0.2398, 0.6767], ["Sc", 0.5672, 0.8251, 0.7509], ["B", 0.6857, 0.305, 0.9346], ["B", 0.6796, 0.8899, 0.6596], ["N", 0.0454, 0.2421, 0.9183], ["B", 0.0649, 0.1594, 0.873], ["B", 0.1514, 0.303, 0.9404], ["B", 0.8277, 0.8064, 0.7261], ["O", 0.6877, 0.3087, 0.595], ["N", 0.9444, 0.1834, 0.6354], ["N", 0.6917, 0.3773, 0.9598], ["B", 0.5622, 0.7034, 0.8226], ["O", 0.8188, 0.0148, 0.9256], ["O", 0.9461, 0.4794, 0.9666], ["B", 0.7968, 0.2908, 0.606], ["Sc", 0.5119, 0.2009, 0.6201], ["B", 0.0858, 0.8698, 0.7175], ["B", 0.32, 0.2816, 0.8797], ["B", 0.4718, 0.4682, 0.6214], ["B", 0.4, 0.8349, 0.6061], ["O", 0.7492, 0.6914, 0.7118], ["B", 0.4786, 0.1845, 0.8996], ["O", 0.8587, 0.6366, 0.9642], ["O", 0.1898, 0.1492, 0.8722], ["N", 0.4116, 0.2639, 0.8965], ["O", 0.4859, 0.3628, 0.6324], ["O", 0.9539, 0.164, 0.7125], ["B", 0.8778, 0.4733, 0.6454], ["O", 0.6393, 0.2076, 0.7209], ["Sc", 0.1095, 0.5781, 0.6863], ["N", 0.7236, 0.8974, 0.593], ["O", 0.0728, 0.4067, 0.7621], ["O", 0.997, 0.5696, 0.5906], ["N", 0.4777, 0.4915, 0.9634], ["Sc", 0.1455, 0.6951, 0.6232], ["O", 0.3424, 0.3963, 0.6883], ["O", 0.1758, 0.8732, 0.9644], ["B", 0.241, 0.0075, 0.9516], ["O", 0.9714, 0.954, 0.5875], ["O", 0.1851, 0.8798, 0.5955], ["Sc", 0.5605, 0.5766, 0.6991], ["N", 0.1033, 0.7652, 0.8752], ["O", 0.5911, 0.7975, 0.6817], ["O", 0.5585, 0.1996, 0.6571], ["N", 0.1731, 0.5669, 0.8681], ["Sc", 0.2999, 0.9368, 0.6659], ["O", 0.6038, 0.8282, 0.8357], ["O", 0.3753, 0.1036, 0.7519], ["O", 0.1853, 0.1656, 0.7523], ["O", 0.6534, 0.9928, 0.7785], ["B", 0.8908, 0.0405, 0.644], ["O", 0.6577, 0.648, 0.8322], ["Sc", 0.937, 0.3128, 0.944], ["B", 0.1425, 0.6672, 0.8705], ["O", 0.3437, 0.1327, 0.5915], ["O", 0.8926, 0.9398, 0.6292], ["B", 0.2223, 0.5845, 0.9442], ["O", 0.5545, 0.7008, 0.793], ["N", 0.096, 0.2973, 0.9655], ["N", 0.3204, 0.5101, 0.7765], ["O", 0.7762, 0.8725, 0.7424], ["O", 0.2892, 0.042, 0.6329], ["Sc", 0.4236, 0.0013, 0.7225], ["B", 0.627, 0.9168, 0.6091], ["B", 0.4203, 0.5898, 0.7965], ["N", 0.4831, 0.6099, 0.7346], ["N", 0.328, 0.1411, 0.962], ["N", 0.126, 0.5976, 0.7304], ["O", 0.9638, 0.9483, 0.9642], ["B", 0.26, 0.0122, 0.6062], ["O", 0.5952, 0.9449, 0.7184], ["O", 0.1866, 0.9803, 0.9255], ["B", 0.0303, 0.4658, 0.7424], ["B", 0.3723, 0.508, 0.9522], ["B", 0.4957, 0.9935, 0.8704], ["O", 0.8117, 0.9863, 0.6671], ["O", 0.922, 0.7618, 0.9042], ["O", 0.3623, 0.0992, 0.6928]]}, "definitions": "The barrier for holes is the channel's valence edge less the insulator's, and that for electrons is the insulator's conduction edge less the channel's. By our own rule, the glass's valence edge passes over one filled level for every 20 anions, which in oxides usually puts it 0.2 to 0.7 eV under the highest, and with nitrogen can put it further. Its conduction edge passes over up to as many empty levels that are spread over fewer than ten atoms.", "run_times": ["r²SCAN and HSE06 on the channel's crystal (4 atoms): 11 s on 16 vCPUs (Intel Xeon).", "melt, quench and vibrations of the glass with PET-MAD, 6 runs (129 atoms): 2,625 to 3,085 s each on 4 vCPUs (AMD EPYC).", "r²SCAN relaxation of the glass in the DFT code, 6 runs (129 atoms): 164 to 560 s each on 16 vCPUs (AMD EPYC, Intel Xeon).", "levels of the glass in the DFT code, once with HSE06 and twice with dielectric-dependent PBE0, 6 runs (129 atoms): 253 to 499 s each on 16 vCPUs (AMD EPYC).", "melt and quench of the insulator on the channel with PET-MAD, 10 runs (314 atoms): 795 to 2,002 s each on 16 vCPUs (AMD EPYC, Intel Xeon).", "r²SCAN relaxation of the stack in the DFT code, 10 runs (404 atoms): 683 to 1,502 s each on 16 vCPUs (AMD EPYC, Intel Xeon)."]}